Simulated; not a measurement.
{"material": "amorphous Ti₀.₈Y₀.₂O₁.₉ on InGaP₂", "family": "amorphous insulators on silicon, germanium and other cubic channels", "design": {"channel": "InGaP2", "host": "Ti", "guest": "Y", "share": 0.2, "nitrogen": 0}, "what": "one cell of amorphous Ti₀.₈Y₀.₂O₁.₉", "formula": "Ti32Y8O76", "method": "Quenched from the melt with the learned potential PET-MAD, which also gave the vibrations, and relaxed with its cell in r²SCAN (our DFT code). The gap with vibrations is from one snapshot, so its difference from the gap at rest is noisy. A gap is at Γ. It passes over one filled level for every 20 anions, and up to as many empty ones that are spread over fewer than ten atoms. The number of empty levels that are passed over is 1 in r²SCAN, 1 in HSE06, and in dielectric-dependent PBE0 1 at rest and 2 in the snapshot. So those four gaps may not all end on the same level. With 1 empty level passed over in each, and the same filled ones, the gaps would be 3.38, 4.56, 4.99 and 4.63 eV. Our DFT code is version 0.2.0, and VASP is version 6.6.1, in our patched build r10. PET-MAD gives forces in two ways, as the gradient of its energy and by a quicker direct prediction, which needn't agree with it. This cell was quenched with the gradient, and the glasses in the method's own check against measurements with the direct forces. The optical permittivity is from r²SCAN in VASP.", "check_against_measurements": {"summary": "This method failed its check, against internal photoemission from one group on 12 channels and photoemission from seven groups on silicon. Between channels, a change in the insulator's conduction edge over the channel's valence edge was 0.68 eV off (root mean square), where 0.5 was allowed and predicting no change gives 0.70. A change of insulator was 0.69 eV off for electrons, against 0.64, and 0.87 for holes, against 0.92. Without silica, both were about twice as far off as predicting no change. Against internal photoemission, the conduction edges of insulators other than silica lay 0.5 eV too low on silicon, on average, and 0.5 eV too high on germanium. Barriers for holes were 0.7 eV too high on average, and Al₂O₃'s and HfO₂'s on silicon 0.9 to 2.3 eV too high. Nine of the alloy channels weren't compared, SiGe among them. The channel's gap, which the barrier for electrons subtracts, is unchecked, as are the density, the permittivity and the bonds.", "properties": {}}, "caveats": ["By our own rule, a cell is partly crystallised if its cations' strongest Bragg peak is over half a perfect crystal's. Glassy ones have 0.15 to 0.4 of it, and some lie between.", "The hybrid's gaps of these glasses can miss those of real films by about 2 eV either way. Silica's is 9.9 eV against a measured 8.9 (Afanas'ev and Stesmans, 2000)."], "quench_ps": 14.7, "partly_crystallised": false, "density_g_cm3": 3.895, "optical_permittivity_zz": 4.655, "gap_ev": {"r2scan": 3.38, "hse06": 4.562, "dielectric_dependent_pbe0": 4.991, "dielectric_dependent_pbe0_with_vibrations": 4.824}, "cations": {"Ti": {"anions_around": 5.438, "median_bond_angstrom": 1.91}, "Y": {"anions_around": 7.625, "median_bond_angstrom": 2.368}}, "largest_force_left_ev_angstrom": 0.042, "structure_from_learned_potential": {"lattice_angstrom": [[11.457, 0.0, 0.0], [0.0, 11.457, 0.0], [0.0, 0.0, 11.457]], "sites_fractional": [["O", 0.323, 0.8233, 0.8977], ["O", 0.8955, 0.3295, 0.6869], ["O", 0.4425, 0.2821, 0.5729], ["O", 0.2296, 0.5586, 0.5204], ["Ti", 0.5999, 0.2498, 0.5712], ["O", 0.4865, 0.0013, 0.7656], ["O", 0.9836, 0.0235, 0.301], ["Ti", 0.9085, 0.6082, 0.3593], ["Y", 0.8858, 0.503, 0.8071], ["Ti", 0.0246, 0.8795, 0.3497], ["O", 0.9832, 0.9365, 0.5209], ["Ti", 0.9251, 0.7886, 0.8869], ["Ti", 0.2671, 0.055, 0.1444], ["O", 0.229, 0.0149, 0.8225], ["Ti", 0.1439, 0.0848, 0.6918], ["O", 0.3993, 0.2758, 0.8431], ["Ti", 0.6988, 0.5117, 0.5119], ["Y", 0.3857, 0.1794, 0.3912], ["Ti", 0.143, 0.6172, 0.6504], ["Ti", 0.002, 0.5916, 0.1144], ["O", 0.0615, 0.4963, 0.7169], ["O", 0.0518, 0.3554, 0.4816], ["O", 0.8014, 0.1083, 0.8204], ["O", 0.2747, 0.4117, 0.6779], ["Ti", 0.4016, 0.6588, 0.8286], ["Ti", 0.9165, 0.2242, 0.8421], ["O", 0.3551, 0.793, 0.5366], ["O", 0.3889, 0.0126, 0.4848], ["O", 0.5191, 0.7663, 0.8118], ["O", 0.7985, 0.3394, 0.8852], ["O", 0.1706, 0.6426, 0.0908], ["Ti", 0.8939, 0.3343, 0.5313], ["O", 0.6528, 0.123, 0.6534], ["O", 0.0454, 0.7967, 0.2022], ["O", 0.1058, 0.9943, 0.0979], ["O", 0.4596, 0.529, 0.7612], ["Y", 0.555, 0.9709, 0.5642], ["Ti", 0.7421, 0.8076, 0.4367], ["O", 0.2666, 0.6899, 0.7375], ["O", 0.0594, 0.7285, 0.7544], ["O", 0.6951, 0.9213, 0.7183], ["O", 0.1665, 0.905, 0.6539], ["O", 0.9276, 0.8958, 0.7562], ["O", 0.6491, 0.4954, 0.2131], ["O", 0.2937, 0.5294, 0.3161], ["Ti", 0.6508, 0.663, 0.232], ["O", 0.5125, 0.6828, 0.2864], ["O", 0.0226, 0.2214, 0.194], ["O", 0.8679, 0.6147, 0.2064], ["O", 0.4008, 0.046, 0.9839], ["O", 0.4095, 0.451, 0.1144], ["O", 0.6038, 0.9951, 0.1777], ["Y", 0.8444, 0.0371, 0.6238], ["Ti", 0.9771, 0.8105, 0.6212], ["O", 0.9627, 0.6309, 0.9709], ["O", 0.9805, 0.4354, 0.0934], ["Y", 0.4114, 0.6375, 0.4407], ["O", 0.5784, 0.1494, 0.4372], ["O", 0.055, 0.5456, 0.3191], ["O", 0.6492, 0.7369, 0.083], ["O", 0.4124, 0.1362, 0.1841], ["Ti", 0.4599, 0.9127, 0.8891], ["Ti", 0.2996, 0.1517, 0.8928], ["O", 0.1837, 0.1075, 0.5413], ["Ti", 0.7137, 0.8759, 0.102], ["O", 0.7302, 0.6359, 0.394], ["O", 0.5448, 0.5293, 0.5149], ["O", 0.6052, 0.7873, 0.5218], ["O", 0.0303, 0.3468, 0.8875], ["O", 0.6254, 0.2263, 0.1655], ["O", 0.2311, 0.4706, 0.9021], ["O", 0.7453, 0.5458, 0.6579], ["O", 0.0934, 0.8319, 0.9403], ["O", 0.5957, 0.3366, 0.7266], ["Ti", 0.1561, 0.8258, 0.0952], ["Ti", 0.6388, 0.3117, 0.8827], ["Ti", 0.1648, 0.3858, 0.7875], ["Ti", 0.9712, 0.0774, 0.1293], ["O", 0.1986, 0.3922, 0.1251], ["O", 0.7136, 0.3452, 0.508], ["Ti", 0.5615, 0.3851, 0.1576], ["Y", 0.0785, 0.1781, 0.388], ["O", 0.2275, 0.0939, 0.289], ["Ti", 0.1577, 0.4656, 0.4136], ["O", 0.2197, 0.1857, 0.022], ["Ti", 0.2807, 0.5316, 0.0384], ["O", 0.6114, 0.9432, 0.955], ["O", 0.1761, 0.8677, 0.3914], ["O", 0.0427, 0.6783, 0.5452], ["Ti", 0.0684, 0.3109, 0.0619], ["Y", 0.6769, 0.7245, 0.7048], ["O", 0.7319, 0.9714, 0.4583], ["Ti", 0.4261, 0.3733, 0.7176], ["O", 0.5913, 0.4024, 0.9946], ["O", 0.9681, 0.1695, 0.9875], ["O", 0.1939, 0.2203, 0.7745], ["O", 0.4626, 0.3391, 0.294], ["O", 0.8689, 0.4835, 0.4576], ["O", 0.6035, 0.1646, 0.9327], ["O", 0.8187, 0.6871, 0.8226], ["Ti", 0.5395, 0.1061, 0.0888], ["O", 0.8851, 0.1849, 0.4714], ["O", 0.9951, 0.1274, 0.7182], ["O", 0.2317, 0.3174, 0.3608], ["Ti", 0.6589, 0.0382, 0.8199], ["Ti", 0.3222, 0.3961, 0.2426], ["Ti", 0.2647, 0.9137, 0.5134], ["O", 0.3895, 0.6272, 0.9816], ["O", 0.9095, 0.7696, 0.3831], ["O", 0.8231, 0.7781, 0.5833], ["Y", 0.7207, 0.0959, 0.3055], ["O", 0.2901, 0.8942, 0.1445], ["O", 0.7225, 0.8249, 0.266], ["O", 0.8205, 0.0366, 0.1474], ["O", 0.8438, 0.8585, 0.0013], ["Ti", 0.1897, 0.8363, 0.8077]]}, "structure_after_r2scan": {"lattice_angstrom": [[11.624, -0.487, -0.167], [-0.487, 11.48, 0.033], [-0.167, 0.033, 11.072]], "sites_fractional": [["O", 0.31, 0.8204, 0.9157], ["O", 0.888, 0.3415, 0.6842], ["O", 0.4463, 0.277, 0.5734], ["O", 0.2208, 0.5663, 0.5192], ["Ti", 0.5999, 0.2449, 0.5734], ["O", 0.4837, 0.9912, 0.7614], ["O", 0.9664, 0.0223, 0.3081], ["Ti", 0.9233, 0.6273, 0.3779], ["Y", 0.8946, 0.5164, 0.8053], ["Ti", 0.0368, 0.8862, 0.29], ["O", 0.0056, 0.9863, 0.5609], ["Ti", 0.9246, 0.7952, 0.8985], ["Ti", 0.2567, 0.0499, 0.1615], ["O", 0.2214, 0.0068, 0.8079], ["Ti", 0.1208, 0.0761, 0.6815], ["O", 0.3976, 0.266, 0.8445], ["Ti", 0.7041, 0.513, 0.5063], ["Y", 0.3727, 0.1796, 0.4061], ["Ti", 0.1306, 0.6247, 0.6397], ["Ti", 0.9959, 0.5957, 0.1272], ["O", 0.0709, 0.4931, 0.7081], ["O", 0.0446, 0.3595, 0.476], ["O", 0.8002, 0.1107, 0.8262], ["O", 0.2767, 0.3842, 0.6638], ["Ti", 0.3936, 0.6418, 0.8172], ["Ti", 0.9187, 0.2351, 0.8359], ["O", 0.374, 0.7899, 0.5172], ["O", 0.3753, 0.0142, 0.5042], ["O", 0.5015, 0.7633, 0.7945], ["O", 0.8062, 0.3484, 0.8898], ["O", 0.1893, 0.6287, 0.0777], ["Ti", 0.8888, 0.3392, 0.5234], ["O", 0.6486, 0.1198, 0.6592], ["O", 0.0572, 0.7591, 0.1774], ["O", 0.0821, 0.9776, 0.1328], ["O", 0.463, 0.5272, 0.7467], ["Y", 0.5467, 0.959, 0.5599], ["Ti", 0.7469, 0.8189, 0.4335], ["O", 0.2579, 0.6924, 0.7356], ["O", 0.0483, 0.7254, 0.748], ["O", 0.6901, 0.9179, 0.7232], ["O", 0.1705, 0.8815, 0.6361], ["O", 0.9497, 0.9045, 0.7663], ["O", 0.6548, 0.4897, 0.2295], ["O", 0.299, 0.53, 0.3105], ["Ti", 0.6684, 0.6597, 0.2245], ["O", 0.5311, 0.6758, 0.275], ["O", 0.0194, 0.2205, 0.2023], ["O", 0.8694, 0.6199, 0.2141], ["O", 0.4048, 0.0389, 0.9792], ["O", 0.4134, 0.4429, 0.1105], ["O", 0.5986, 0.9918, 0.1827], ["Y", 0.8379, 0.0319, 0.6325], ["Ti", 0.988, 0.8295, 0.6174], ["O", 0.9614, 0.6324, 0.9728], ["O", 0.9747, 0.4341, 0.1082], ["Y", 0.4325, 0.636, 0.4317], ["O", 0.5684, 0.1431, 0.4409], ["O", 0.0567, 0.5564, 0.3179], ["O", 0.6638, 0.7326, 0.0747], ["O", 0.4073, 0.1159, 0.2027], ["Ti", 0.4557, 0.9047, 0.8909], ["Ti", 0.2929, 0.1414, 0.8936], ["O", 0.19, 0.1399, 0.5583], ["Ti", 0.7143, 0.8851, 0.0994], ["O", 0.7479, 0.6476, 0.4013], ["O", 0.5537, 0.5258, 0.5096], ["O", 0.6085, 0.7807, 0.5148], ["O", 0.0357, 0.3597, 0.8896], ["O", 0.616, 0.2279, 0.1775], ["O", 0.2585, 0.4797, 0.8774], ["O", 0.7531, 0.555, 0.6555], ["O", 0.0956, 0.8328, 0.9417], ["O", 0.5967, 0.3361, 0.733], ["Ti", 0.1821, 0.7914, 0.0782], ["Ti", 0.6496, 0.3105, 0.8911], ["Ti", 0.1705, 0.3785, 0.7769], ["Ti", 0.9623, 0.078, 0.1315], ["O", 0.2008, 0.3872, 0.1109], ["O", 0.7104, 0.3448, 0.5017], ["Ti", 0.5598, 0.3812, 0.1646], ["Y", 0.0662, 0.1737, 0.4007], ["O", 0.214, 0.0936, 0.3065], ["Ti", 0.1558, 0.4685, 0.4046], ["O", 0.2267, 0.1585, 0.0362], ["Ti", 0.2967, 0.5253, 0.0307], ["O", 0.6069, 0.9334, 0.9561], ["O", 0.164, 0.8669, 0.3818], ["O", 0.0201, 0.6804, 0.5327], ["Ti", 0.0547, 0.3191, 0.0661], ["Y", 0.67, 0.722, 0.7062], ["O", 0.7246, 0.9777, 0.4588], ["Ti", 0.4294, 0.3643, 0.7169], ["O", 0.5973, 0.4004, 0.9995], ["O", 0.971, 0.1733, 0.9871], ["O", 0.1801, 0.2134, 0.7967], ["O", 0.4531, 0.3363, 0.2998], ["O", 0.8706, 0.4891, 0.4538], ["O", 0.6086, 0.1594, 0.9398], ["O", 0.8139, 0.697, 0.8284], ["Ti", 0.5298, 0.0984, 0.0985], ["O", 0.8676, 0.1896, 0.4597], ["O", 0.9857, 0.1534, 0.7111], ["O", 0.2216, 0.3194, 0.3594], ["Ti", 0.6549, 0.0402, 0.8216], ["Ti", 0.3194, 0.3921, 0.2437], ["Ti", 0.2696, 0.8917, 0.5044], ["O", 0.4072, 0.6313, 0.9802], ["O", 0.9243, 0.7979, 0.3748], ["O", 0.8298, 0.8109, 0.585], ["Y", 0.722, 0.1145, 0.3142], ["O", 0.2849, 0.8907, 0.1544], ["O", 0.7307, 0.8295, 0.2617], ["O", 0.8076, 0.048, 0.1467], ["O", 0.8515, 0.8734, 0.0109], ["Ti", 0.1881, 0.8333, 0.8067]]}, "run_times": ["r²SCAN and HSE06 on the channel's crystal in our DFT code (8 atoms): 85 s on 16 vCPUs (Intel Xeon).", "melt and quench of the insulator on the channel with PET-MAD, 10 runs (245 atoms): 1,156 to 2,192 s each on 16 vCPUs (AMD EPYC).", "r²SCAN relaxation of the stack in our DFT code, 10 runs (245 atoms): 227 to 629 s each on 16 vCPUs (AMD EPYC, Intel Xeon).", "melt, quench and vibrations of the glass with PET-MAD, on its energy's gradient, 6 runs (116 atoms): 3,520 to 4,761 s each on 4 vCPUs (AMD EPYC).", "r²SCAN relaxation of the glass in our DFT code, 6 runs (116 atoms): 169 to 1,050 s each on 16 vCPUs (AMD EPYC, Intel Xeon).", "levels of the glass in our DFT code, once with HSE06 and twice with dielectric-dependent PBE0, 6 runs (116 atoms): 367 to 795 s each on 16 vCPUs (AMD EPYC, Intel Xeon)."]}